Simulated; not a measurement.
{"formula": "KBa2IO6", "space_group": "R-3", "property": "relaxed structure and formation energy", "method": {"name": "r²SCAN", "program": "dft", "known_error": "On oxides and halides in our tests, it missed measured formation enthalpies by 0.07 eV per atom and volumes by 1% on average. Its competing phases and elements may have used any of our builds. Put on one zero, their energies agreed within 0.13 meV per atom in nine of ten, but about one magnetic run in fifty ended in another state."}, "notes": ["A learned potential took the relaxation's first steps, and DFT finished it. No distortion of lower symmetry was looked for, except any that an order of spins or orbitals brings, so the crystal may be unstable against one.", "The values with spin–orbit coupling rest on a further run, with no atom moved. All the others leave it out.", "The hull is built from a list of measured and predicted phases of these elements, in the same method. Most of those were relaxed by a learned potential and then loosely by DFT, which in a few left the potential's cell as it was.", "The formation energy is relative to bcc K, bcc Ba, solid I₂ and O₂ molecules.", "The gap in r²SCAN is typically 20 to 30% too narrow, by our tests."], "values": {"formation_energy_eV_per_atom": -1.939, "energy_above_hull_meV_per_atom": 0, "cohesive_energy_eV_per_atom": 4.26, "band_gap_eV": 3.71, "gap_is_direct": false, "least_direct_gap_eV": 3.91, "density_g_per_cm3": 5.47, "volume_Å3_per_atom": 16.28, "magnetic_order": "none", "formation_energy_with_spin_orbit_eV_per_atom": -1.93, "band_gap_with_spin_orbit_eV": 3.72, "least_direct_gap_with_spin_orbit_eV": 3.92, "dimensions_of_bonding": 3, "is_polar": false, "nearest_neighbours_Å": {"I–O": 1.89, "K–O": 2.53, "Ba–O": 2.73}, "neighbours": {"K": "6 O at 2.53 Å [KO₆ octahedron, angles 86 to 94°]", "Ba": "9 O (3 at 2.73, 3 at 2.96 and 3 at 3.17 Å) [3 more O at 3.52 Å]", "I": "6 O at 1.89 Å [IO₆ octahedron]", "O": "1 I at 1.89 Å, 1 K at 2.53 Å and 3 Ba (1 at 2.73, 1 at 2.96 and 1 at 3.17 Å)"}, "shortest_distances_of_other_pairs_Å": {"K–Ba": 3.69}, "lowest_mixture_of_other_formulas": [{"formula": "Ba5I2O12", "space_group": "Pnma", "share_of_atoms": 0.76, "formation_energy_eV_per_atom": -2.07, "structure_is_from": "the Materials Project"}, {"formula": "K5IO6", "space_group": "C2/m", "share_of_atoms": 0.24, "formation_energy_eV_per_atom": -1.368, "structure_is_by_analogy": true}], "energy_above_that_mixture_meV_per_atom": -37}, "structure": {"cell": {"a": 6.212, "c": 14.614}, "sites": [["K", "3a", 0, 0, 0], ["Ba", "6c", 0, 0, 0.2525], ["I", "3b", 0, 0, 0.5], ["O", "18f", 0.0568, 0.4647, 0.2411]], "relaxed_in": "r²SCAN", "before_relaxation": {"source": "a guess, made by putting other elements into another crystal's structure, and relaxing or resizing it with learned potentials", "space_group": "R-3", "cell": {"a": 6.222, "c": 14.587}, "sites": [["K", "3a", 0, 0, 0], ["Ba", "6c", 0, 0, 0.2521], ["I", "3b", 0, 0, 0.5], ["O", "18f", 0.0549, 0.4628, 0.2418]]}}, "notes_on_the_results": {"notes": ["Through its 9 O, Ba shares a face with 1 I, edges with 6 Ba and 3 I, and corners with 6 Ba. Through its 6 O, I shares faces with 2 Ba, and edges with 6 Ba. That count leaves out K.", "Another structure of this formula, one from our own calculations in space group P2_1/c, is level with the crystal, and has nearly the same volume.", "The relaxed crystal is itself among the listed phases, one built by analogy with a form of KSr₂IO₆.", "No moments survive from a start with parallel spins.", "The band gap is indirect, from the zone-boundary point k = (0.5, 0, 0.5) to Γ. The least direct gap lies at Γ. Here k is in the reciprocal axes of the conventional cell."]}, "run_times": {"relaxation_and_ground_state": ["The learned potential PET-MAD, first guess at the structure, which DFT may not use (10 atoms): 10 s on 4 vCPUs (Intel Xeon).", "r²SCAN single point, 3 runs (10 atoms): from 4 s (50 k-points) to 20 s (4×4×4 k-mesh, spin-polarised) on 4 vCPUs, summing to 40 s.", "r²SCAN relaxation (10 atoms, 4×4×4 k-mesh, 5 steps): 9 s on 4 vCPUs (Intel Xeon).", "r²SCAN single point with band energies, 3 runs (10 atoms, 4×4×4 k-mesh): from 5 s (bands at 25 k-points) to 12 s (bands at 80 k-points) on 4 vCPUs, summing to 28 s.", "r²SCAN+SOC single point with band energies (10 atoms, 50 k-points, bands at 9 k-points): 5 s on 16 vCPUs (AMD EPYC).", "Together these used 7.1 vCPU-minutes."]}}